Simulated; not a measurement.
{"material": "amorphous SiO₂/largely crystalline HfO₂ with an oxide layer of 75% Ca and 25% Li", "family": "dipole layers between amorphous silica and largely crystalline hafnia", "design": {"dopant": "Ca", "codopant": "Li", "share": 25}, "added_cations_1e14_per_cm2": {"Ca": 5.44, "Li": 1.81}, "method": "Learned potentials made this structure. NEP89 quenched the two films, and PET-MAD relaxed them, and then, with every mass set to 25 u, melted the middle of the stack at 5000 K, held it at 3200 K for 4.5 ps, cooled it to 1400 K in 9 ps and then to 100 K, and relaxed it. r²SCAN at 500 eV (PAW, Γ point, dipole correction) then relaxed it for up to 12 steps, towards 0.12 eV/Å. Atoms tagged 0 stayed where the potentials put them, and those tagged 2 moved as one body. The undoped stacks' and crystalline oxides' values were calculated beforehand in the DFT code, with the same PAW files. A threshold shift is the vacuum step of a blank, which is the same stack with a layer of HfO₂, less this stack's.", "check_against_measurements": "This method missed its check: for six elements, differences between mean shifts were 0.32 V off, where 0.25 was allowed and predicting no change gives 0.44. That supports a large change's direction, and not its size. The other quantities are unchecked. No measured shift was compared for Ca. No measured shift was compared for Li.", "limits": "There is no silicon channel, gate metal or fixed charge, and the layer was put at the interface by hand. The potentials have no explicit long-range electrostatics. PET-MAD's energies favour large dipoles more than r²SCAN's do, so it probably exaggerates differences between layers. The slab's free faces can set its gap. The melt's height is fixed by an assumed volume for each oxide, which the added thickness mostly repeats.", "note": "This is one small glass. Its step scatters from glass to glass by 0.6 to 1.2 V, depending on the layer, so only the mean of many is a prediction. A state's shares are as the DFT code divides it among the atoms, and another division would give other shares.", "zero_of_the_shifts": "The blank only adds HfO₂ to HfO₂, which should shift nothing, yet its vacuum step lies 0.26 ± 0.05 V from that of the stack with no layer, for an unknown cause. So the zero of these shifts is unsure by about that much, and those from the blank were mostly more negative than the measured ones.", "threshold_shift_of_all_cells_V": {"mean": -0.834, "standard_error": 0.082, "cells": 124, "mean_from_the_stack_with_no_layer": -0.563}, "r2SCAN": {"vacuum_step_hafnia_less_silica_eV": -0.158, "slab_gap_eV": 4.115, "highest_filled_state_shares": {"Si": 0.02, "O": 0.94, "Hf": 0.02, "Ca": 0.02, "Li": 0.0}, "lowest_empty_state_shares": {"Si": 0.16, "O": 0.62, "Hf": 0.01, "Ca": 0.1, "Li": 0.1}, "threshold_shift_V": -1.458, "largest_force_left_eV_per_angstrom": 0.065, "dopants": {"Ca": {"effective_coordination_number": 4.58, "oxygen_bond_angstrom": 2.313, "share_of_its_oxygens_on_Si": 0.48, "share_of_its_oxygens_on_Hf": 0.61}, "Li": {"effective_coordination_number": 1.5, "oxygen_bond_angstrom": 1.839, "share_of_its_oxygens_on_Si": 0.67, "share_of_its_oxygens_on_Hf": 0.33}}, "Si_O_Si_bridges": 43, "oxygens_on_one_Si": 10, "O_O_bonds": 0}, "structure_from_the_learned_potentials": {"cell_angstrom": [10.5, 10.5, 28.0], "elements": "Si O Si O O O O O O Si O O O O Si Si O Si O Si O O O O Si O Si Si O O Si O O Si Si Si O O O Si O Si O O O Si Si Si Si O O O O O O O O O O O Si Si O O Si O O Si O O O O Hf O O O O O O O O O O O Hf Hf Hf O Hf O O O O O Hf Hf O O Hf O Hf O O O Hf O O O O Hf Hf O O Hf O O O O Hf Hf O O Hf Hf O O Hf O O Hf O O O Hf Hf O O O Hf O Hf O Hf O O Ca Li O Ca Ca O O Li Ca Ca O O O Ca", "tags": "111010101100101011100001100001100000100110101101111001101110001000011100111121222112111212221112212122221211222122212111211211122111122112212222111111111111111", "positions_angstrom": [[0.8, 0.994, 14.377], [10.435, 0.762, 10.079], [0.629, 8.968, 12.759], [9.895, 1.526, 6.014], [6.74, 3.138, 11.925], [2.95, 8.216, 5.292], [1.92, 2.13, 14.532], [3.954, 6.67, 8.716], [8.375, 1.192, 11.642], [9.229, 0.035, 10.906], [7.539, 0.433, 5.245], [5.524, 9.154, 5.216], [1.382, 7.925, 11.727], [8.316, 4.594, 7.657], [4.995, 10.276, 11.048], [4.426, 3.384, 8.539], [3.424, 2.823, 12.462], [7.267, 4.229, 8.88], [1.804, 2.503, 10.305], [0.412, 2.685, 6.556], [1.203, 8.597, 7.203], [1.874, 0.763, 8.181], [1.94, 2.366, 6.14], [7.35, 5.177, 10.226], [7.574, 4.565, 11.78], [10.326, 4.081, 5.992], [7.068, 9.426, 5.687], [8.041, 10.284, 8.286], [0.317, 2.795, 8.185], [5.019, 8.998, 10.01], [3.3, 2.261, 11.004], [9.375, 7.399, 7.237], [2.1, 6.208, 6.786], [9.219, 7.242, 5.62], [4.06, 9.236, 5.946], [2.875, 1.327, 6.991], [1.39, 10.378, 13.126], [3.12, 4.274, 8.211], [8.546, 5.795, 5.294], [6.551, 5.272, 14.604], [3.56, 0.633, 10.98], [1.636, 7.568, 6.013], [7.785, 4.422, 15.375], [5.764, 4.244, 8.186], [6.853, 5.384, 12.955], [7.145, 1.976, 10.9], [8.265, 1.59, 6.122], [4.02, 8.297, 8.95], [1.412, 7.66, 10.143], [4.402, 3.03, 10.088], [8.09, 9.947, 9.867], [0.289, 7.352, 5.087], [3.415, 0.221, 5.947], [7.654, 2.793, 9.577], [2.548, 8.622, 9.543], [9.588, 9.929, 7.95], [9.161, 4.377, 12.038], [6.03, 0.906, 10.478], [9.734, 9.458, 12.004], [7.849, 1.303, 7.701], [10.303, 8.498, 8.0], [2.657, 5.803, 8.26], [1.613, 6.116, 9.54], [7.112, 9.356, 7.319], [8.732, 4.411, 6.113], [4.313, 8.902, 7.497], [8.168, 8.371, 5.085], [0.958, 1.649, 9.194], [0.388, 8.042, 14.065], [10.473, 8.095, 9.55], [4.19, 2.051, 7.637], [7.878, 3.098, 5.62], [4.218, 9.889, 17.228], [6.154, 5.774, 17.424], [0.71, 5.922, 19.157], [7.704, 9.594, 15.263], [0.738, 4.277, 22.914], [4.434, 3.059, 18.554], [4.24, 4.278, 22.914], [0.739, 9.527, 22.914], [9.491, 1.868, 20.905], [2.536, 0.623, 17.403], [5.129, 4.586, 14.97], [7.74, 9.526, 22.914], [7.635, 9.821, 17.238], [7.901, 4.824, 17.476], [5.894, 7.292, 18.716], [4.241, 9.526, 22.914], [2.471, 7.389, 18.778], [5.99, 9.844, 21.094], [5.988, 1.87, 20.905], [9.491, 9.843, 21.094], [2.415, 6.168, 17.119], [5.227, 9.883, 12.563], [1.885, 7.235, 15.358], [2.489, 8.376, 22.485], [4.236, 7.086, 22.852], [0.889, 5.325, 15.259], [9.491, 3.126, 22.487], [7.924, 5.908, 19.27], [4.24, 5.711, 21.384], [7.742, 4.277, 22.915], [7.742, 7.085, 22.855], [4.241, 1.836, 22.861], [9.473, 7.434, 18.786], [2.49, 4.595, 21.096], [2.229, 8.605, 16.931], [4.135, 8.495, 18.804], [9.491, 4.59, 21.092], [5.99, 3.126, 22.488], [9.491, 8.375, 22.485], [0.669, 1.042, 19.143], [0.74, 7.084, 22.858], [4.241, 0.464, 21.389], [2.484, 7.122, 20.901], [4.169, 6.027, 19.262], [0.741, 1.836, 22.86], [7.715, 0.675, 19.287], [0.738, 4.913, 17.317], [0.668, 10.061, 17.476], [2.492, 1.874, 20.906], [0.668, 10.402, 15.54], [9.271, 1.979, 18.75], [2.49, 3.128, 22.489], [9.736, 3.57, 17.552], [0.745, 8.571, 19.041], [2.68, 2.001, 18.785], [5.991, 4.594, 21.096], [5.991, 7.119, 20.902], [5.939, 1.827, 18.83], [5.893, 8.57, 17.063], [5.958, 0.651, 17.215], [7.457, 3.14, 18.501], [7.741, 0.461, 21.387], [0.74, 5.713, 21.385], [4.264, 0.628, 19.3], [4.103, 9.902, 15.303], [7.74, 1.835, 22.856], [0.742, 0.463, 21.388], [9.44, 6.167, 17.12], [7.742, 5.71, 21.385], [9.493, 7.119, 20.902], [5.99, 8.376, 22.484], [2.491, 9.847, 21.097], [9.548, 8.716, 17.141], [3.609, 0.736, 13.647], [8.464, 0.449, 14.26], [9.868, 1.61, 14.006], [3.111, 4.335, 14.049], [4.205, 4.768, 17.24], [6.862, 6.806, 14.967], [2.037, 3.493, 17.65], [10.437, 4.183, 10.719], [5.61, 8.544, 14.464], [8.89, 7.661, 15.216], [3.346, 6.794, 14.323], [9.296, 0.716, 17.279], [7.681, 8.434, 18.847], [9.71, 3.784, 14.237]]}, "structure_after_r2SCAN": {"cell_angstrom": [10.5, 10.5, 28.0], "elements": "Si O Si O O O O O O Si O O O O Si Si O Si O Si O O O O Si O Si Si O O Si O O Si Si Si O O O Si O Si O O O Si Si Si Si O O O O O O O O O O O Si Si O O Si O O Si O O O O Hf O O O O O O O O O O O Hf Hf Hf O Hf O O O O O Hf Hf O O Hf O Hf O O O Hf O O O O Hf Hf O O Hf O O O O Hf Hf O O Hf Hf O O Hf O O Hf O O O Hf Hf O O O Hf O Hf O Hf O O Ca Li O Ca Ca O O Li Ca Ca O O O Ca", "tags": "111010101100101011100001100001100000100110101101111001101110001000011100111121222112111212221112212122221211222122212111211211122111122112212222111111111111111", "positions_angstrom": [[0.607, 1.078, 14.321], [10.437, 0.757, 10.067], [0.527, 9.016, 12.738], [9.895, 1.526, 6.014], [6.728, 3.19, 11.918], [2.95, 8.216, 5.292], [1.718, 2.23, 14.45], [3.954, 6.67, 8.716], [8.379, 1.258, 11.597], [9.197, 0.074, 10.885], [7.539, 0.433, 5.245], [5.524, 9.154, 5.216], [1.326, 7.967, 11.734], [8.316, 4.594, 7.657], [4.945, 10.312, 11.068], [4.426, 3.384, 8.539], [3.365, 2.891, 12.451], [7.258, 4.252, 8.879], [1.792, 2.536, 10.286], [0.412, 2.685, 6.556], [1.203, 8.597, 7.203], [1.874, 0.763, 8.181], [1.94, 2.366, 6.14], [7.322, 5.215, 10.204], [7.518, 4.642, 11.777], [10.326, 4.081, 5.992], [7.068, 9.426, 5.687], [8.041, 10.284, 8.286], [0.317, 2.795, 8.185], [4.994, 9.04, 10.012], [3.275, 2.309, 11.001], [9.375, 7.399, 7.237], [2.1, 6.208, 6.786], [9.219, 7.242, 5.62], [4.06, 9.236, 5.946], [2.875, 1.327, 6.991], [1.238, 10.452, 13.088], [3.12, 4.274, 8.211], [8.546, 5.795, 5.294], [6.418, 5.376, 14.554], [3.522, 0.682, 10.957], [1.636, 7.568, 6.013], [7.632, 4.533, 15.348], [5.764, 4.244, 8.186], [6.736, 5.461, 12.906], [7.124, 2.023, 10.901], [8.265, 1.59, 6.122], [4.015, 8.301, 8.959], [1.396, 7.663, 10.156], [4.399, 3.051, 10.091], [8.06, 9.969, 9.858], [0.289, 7.352, 5.087], [3.415, 0.221, 5.947], [7.621, 2.813, 9.561], [2.539, 8.613, 9.551], [9.588, 9.929, 7.95], [9.104, 4.487, 12.059], [6.012, 0.93, 10.534], [9.648, 9.454, 11.951], [7.849, 1.303, 7.701], [10.303, 8.498, 8.0], [2.657, 5.803, 8.26], [1.617, 6.121, 9.545], [7.112, 9.356, 7.319], [8.732, 4.411, 6.113], [4.313, 8.902, 7.497], [8.168, 8.371, 5.085], [0.958, 1.654, 9.196], [0.241, 8.12, 14.047], [10.464, 8.083, 9.539], [4.19, 2.051, 7.637], [7.878, 3.098, 5.62], [3.996, 10.048, 17.225], [5.941, 5.939, 17.382], [0.482, 6.098, 19.137], [7.488, 9.739, 15.267], [0.498, 4.455, 22.887], [4.2, 3.199, 18.485], [3.999, 4.456, 22.887], [0.499, 9.705, 22.888], [9.251, 2.046, 20.878], [2.306, 0.784, 17.368], [4.992, 4.69, 14.906], [7.499, 9.704, 22.887], [7.411, 9.986, 17.245], [7.689, 4.987, 17.452], [5.667, 7.444, 18.691], [4.0, 9.704, 22.888], [2.247, 7.557, 18.768], [5.75, 10.022, 21.068], [5.748, 2.048, 20.878], [9.25, 10.021, 21.067], [2.211, 6.312, 17.117], [5.107, 9.922, 12.588], [1.72, 7.337, 15.356], [2.249, 8.554, 22.458], [3.996, 7.264, 22.825], [0.715, 5.44, 15.241], [9.25, 3.304, 22.46], [7.702, 6.067, 19.234], [4.0, 5.889, 21.357], [7.502, 4.455, 22.888], [7.502, 7.263, 22.828], [4.001, 2.014, 22.835], [9.253, 7.599, 18.769], [2.249, 4.773, 21.069], [1.998, 8.743, 16.917], [3.91, 8.662, 18.793], [9.25, 4.768, 21.065], [5.75, 3.304, 22.461], [9.25, 8.553, 22.459], [0.434, 1.198, 19.11], [0.5, 7.262, 22.832], [4.001, 0.642, 21.362], [2.244, 7.3, 20.874], [3.944, 6.19, 19.229], [0.5, 2.014, 22.834], [7.483, 0.834, 19.246], [0.521, 5.08, 17.312], [0.446, 10.223, 17.452], [2.251, 2.052, 20.88], [0.452, 10.509, 15.496], [9.038, 2.138, 18.719], [2.25, 3.306, 22.462], [9.521, 3.749, 17.568], [0.519, 8.751, 19.024], [2.445, 2.152, 18.761], [5.751, 4.772, 21.07], [5.75, 7.297, 20.876], [5.708, 1.99, 18.801], [5.667, 8.722, 17.042], [5.728, 0.814, 17.182], [7.222, 3.292, 18.438], [7.501, 0.639, 21.36], [0.499, 5.891, 21.358], [4.033, 0.79, 19.267], [3.874, 10.008, 15.295], [7.5, 2.013, 22.83], [0.501, 0.641, 21.361], [9.234, 6.337, 17.085], [7.502, 5.888, 21.358], [9.253, 7.297, 20.876], [5.75, 8.554, 22.458], [2.251, 10.025, 21.071], [9.315, 8.892, 17.139], [3.442, 0.809, 13.634], [8.242, 0.626, 14.331], [9.68, 1.702, 13.946], [2.973, 4.423, 14.023], [3.996, 4.927, 17.216], [6.724, 6.911, 14.907], [1.79, 3.648, 17.653], [10.376, 4.243, 10.751], [5.437, 8.65, 14.531], [8.717, 7.833, 15.205], [3.183, 6.883, 14.336], [9.073, 0.896, 17.233], [7.45, 8.592, 18.83], [9.602, 3.88, 14.275]]}, "run_times": ["melt and quench of 2 cells with the learned potential PET-MAD, 64 runs (159 atoms): 1,928 to 5,851 s each on 4 vCPUs (AMD EPYC, Intel Xeon).", "r²SCAN relaxation, 124 runs (159 atoms): 124 to 1,254 s each on 16 vCPUs (AMD EPYC, Intel Xeon).", "HSE06 single point, 4 runs (159 atoms): 362 to 1,818 s each on 16 vCPUs (AMD EPYC, Intel Xeon)."]}